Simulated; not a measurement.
{"formula": "C28H34", "space_group": "P-1", "property": "orbital make-up of the electronic states", "method": {"name": "r²SCAN+rVV10, with Löwdin's projections of the states", "program": "our DFT code", "known_error": "In our tests on 61 crystals, our DFT code and VASP agreed within 0.05 eV on a centre and 1 point on a share nine times in ten, but another choice of orbitals often changes a share by 10 to 60% of itself, and typically moves a centre by 0.1 eV, or by 0.3 for an early metal's d and 0.7 for a metal's p."}, "notes": ["Our DFT code projects the states on free atoms' orbitals, made orthogonal by Löwdin's method, and our own script averages over energy, so counts and shares are approximate.", "A shell's centre is the mean energy of the middle 80% of its filled states, over all its element's atoms, and its marks are the means around their 10% and 90% points. Its count includes its share of the bonds, so a formally empty shell has one too.", "Energies are from the valence-band top, and states are counted down to −12 eV, or −17 for C 2p. A shell may have gaps between its marks, so its centre is a mean and needn't be a level. Weight in a distant band can pull a mark far out, and the centre too.", "The shares of the highest filled and the lowest empty state are means over any states that are degenerate with them. Those within 0.3 eV can differ, since a flatter band nearby can outweigh that state.", "The rest of the states lies in shells that aren't named, such as most elements' outer s, or in no orbital, as between the atoms.", "The remaining notes are on the crystal's structure and ground state.", "In a crystal of molecules, the gap in r²SCAN+rVV10 was typically 35 to 45% narrower than by G₀W₀ in our tests."], "structure": {"cell": {"a": 6.446, "b": 6.837, "c": 12.299, "alpha": 93.72, "beta": 93.23, "gamma": 104.75}, "sites": [["C", "2i", 0.0185, 0.3087, 0.4652], ["C", "2i", 0.0911, 0.1642, 0.7964], ["C", "2i", 0.1014, 0.5657, 0.2019], ["C", "2i", 0.1205, 0.7855, 0.1775], ["C", "2i", 0.1518, 0.8084, 0.0549], ["C", "2i", 0.1745, 0.6404, 0.5607], ["C", "2i", 0.1893, 0.4463, 0.5245], ["C", "2i", 0.3051, 0.9326, 0.2472], ["C", "2i", 0.3536, 0.7851, 0.6257], ["C", "2i", 0.3472, 0.7486, 0.0136], ["C", "2i", 0.3482, 0.1411, 0.2358], ["C", "2i", 0.3975, 0.9928, 0.6135], ["C", "2i", 0.4353, 0.8694, 0.3246], ["C", "2i", 0.4855, 0.7205, 0.7023], ["H", "2i", 0.0325, 0.5348, 0.8492], ["H", "2i", 0.0049, 0.7163, 0.0088], ["H", "2i", 0.0378, 0.1625, 0.4344], ["H", "2i", 0.0929, 0.0102, 0.8147], ["H", "2i", 0.0701, 0.5427, 0.287], ["H", "2i", 0.117, 0.1779, 0.71], ["H", "2i", 0.162, 0.9658, 0.0383], ["H", "2i", 0.2267, 0.2701, 0.8441], ["H", "2i", 0.2474, 0.5195, 0.1856], ["H", "2i", 0.2508, 0.1967, 0.1765], ["H", "2i", 0.3021, 0.0467, 0.5526], ["H", "2i", 0.3389, 0.4044, 0.5408], ["H", "2i", 0.3335, 0.5865, 0.0171], ["H", "2i", 0.3671, 0.7829, 0.9287], ["H", "2i", 0.4051, 0.7101, 0.3385], ["H", "2i", 0.453, 0.5604, 0.7156], ["H", "2i", 0.4944, 0.8319, 0.0619]], "relaxed_in": "r²SCAN+rVV10", "starting_structure": "a measured one from the Crystallography Open Database"}, "values": {"filled_shells": {"C 2p": {"electrons_per_atom": 3.1, "centre_eV": -4.97, "lower_mark_eV": -10.9, "upper_mark_eV": -1.5}, "H 1s": {"electrons_per_atom": 0.7, "centre_eV": -5.12, "lower_mark_eV": -9.8, "upper_mark_eV": -2.7}}, "shares_within_0.3_eV_of_the_valence_band_top_percent": {"C 2p": 98, "H 1s": 1, "the rest": 1}, "shares_within_0.3_eV_of_the_conduction_band_bottom_percent": {"C 2p": 94, "H 1s": 1, "the rest": 5}, "shares_of_the_highest_filled_state_percent": {"C 2p": 98, "H 1s": 1, "the rest": 1}, "shares_of_the_lowest_empty_state_percent": {"C 2p": 94, "H 1s": 1, "the rest": 5}}, "ground_state": {"method": "r²SCAN+rVV10", "program": "our DFT code", "energy_above_hull_meV_per_atom": 93, "magnetic_order": "none"}, "notes_on_the_results": {"notes": ["The remaining notes are on the crystal's structure and ground state.", "Its volume ends 6% smaller than in the measured structure from which it began. The calculation leaves out thermal and zero-point expansion."]}, "run_times": {"this_property": ["Our DFT code, r²SCAN+rVV10 single point with density of states (62 atoms, 48 k-points, 405-point k-mesh for the density of states): 1.9 min on 16 vCPUs (AMD EPYC)."]}}